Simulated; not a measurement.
{"formula": "SrMg5Br12", "space_group": "C2/m", "property": "electric field gradients and quadrupole couplings", "method": {"name": "r²SCAN+rVV10", "program": "dft", "known_error": "In our tests on 74 crystals, 83 quadrupole couplings of various elements lay typically 10% from the measured ones, and within 25% four times in five, though small ones can be far off."}, "notes": ["The gradients are for atoms at rest. Vzz is the tensor's principal value of largest size. A coupling is the size of eQVzz/h, for the isotope's tabulated quadrupole moment Q (Stone, IAEA, INDC(NDS)-0833, 2021). A site's number counts its element's sites in the structure's order.", "The remaining notes are on the crystal's structure and ground state.", "The gap of a halide in r²SCAN+rVV10 is typically 25 to 35% too narrow, by our tests."], "caution": "Some of these results are doubtful; see the notes after them.", "values": {"sites": {"Sr": {"Vzz_1e21_V_per_m2": 1.91, "asymmetry": 0.01, "isotope": "87Sr", "quadrupole_coupling_size_MHz": 14.1, "highest_NQR_line_MHz": 2.35}, "Mg1": {"Vzz_1e21_V_per_m2": 0.31, "asymmetry": 0.39, "isotope": "25Mg", "quadrupole_coupling_size_MHz": 1.48, "highest_NQR_line_MHz": 0.432}, "Mg2": {"Vzz_1e21_V_per_m2": -0.093, "asymmetry": 0.02, "isotope": "25Mg", "quadrupole_coupling_size_MHz": 0.447, "highest_NQR_line_MHz": 0.134}, "Mg3": {"Vzz_1e21_V_per_m2": 0.29, "asymmetry": 0.26, "isotope": "25Mg", "quadrupole_coupling_size_MHz": 1.4, "highest_NQR_line_MHz": 0.416}, "Br1": {"Vzz_1e21_V_per_m2": -5.43, "asymmetry": 0.01, "Vzz_axis": "at 58° to its shortest bond (to Mg)", "isotope": "79Br", "quadrupole_coupling_size_MHz": 40.5, "highest_NQR_line_MHz": 20.3}, "Br2": {"Vzz_1e21_V_per_m2": -5.88, "asymmetry": 0.87, "Vzz_axis": "towards a neighbouring Sr", "isotope": "79Br", "quadrupole_coupling_size_MHz": 43.9, "highest_NQR_line_MHz": 24.5}, "Br3": {"Vzz_1e21_V_per_m2": -6.67, "asymmetry": 0.0, "Vzz_axis": "at 58° to its shortest bond (to Mg)", "isotope": "79Br", "quadrupole_coupling_size_MHz": 49.8, "highest_NQR_line_MHz": 24.9}, "Br4": {"Vzz_1e21_V_per_m2": -5.88, "asymmetry": 0.86, "Vzz_axis": "towards a neighbouring Sr", "isotope": "79Br", "quadrupole_coupling_size_MHz": 43.9, "highest_NQR_line_MHz": 24.5}}}, "structure": {"cell": {"a": 6.826, "b": 11.823, "c": 12.738, "beta": 100.3}, "sites": [["Sr", "2a", 0, 0, 0], ["Mg", "2d", 0, 0.5, 0.5], ["Mg", "4g", 0, 0.3333, 0], ["Mg", "4h", 0, 0.1666, 0.5], ["Br", "4i", 0.1267, 0, 0.3823], ["Br", "4i", 0.3282, 0, 0.8743], ["Br", "8j", 0.1284, 0.3337, 0.3843], ["Br", "8j", 0.2271, 0.1851, 0.1258]], "relaxed_in": "r²SCAN+rVV10", "starting_structure": "a calculated one from the Alexandria database"}, "ground_state": {"method": "r²SCAN+rVV10", "program": "dft", "energy_above_hull_meV_per_atom": 33, "magnetic_order": "none"}, "notes_on_the_results": {"notes": ["By Löwdin's projections, Br2's p orbital along the axis of Vzz holds 1.87 electrons, and the two across it 1.86 each on average; Br3's p orbital along the axis of Vzz holds 1.92 electrons, and the two across it 1.89 each on average; Br4's p orbital along the axis of Vzz holds 1.87 electrons, and the two across it 1.86 each on average. These counts move charge from anions to cations, so they compare only between sites with like neighbours, and to about 0.03 electron. In our tests an imbalance of under 0.2 electron followed the gradient poorly.", "Where the asymmetry is near 1, Vzz's sign and axis say little."]}, "run_times": {"this_property": ["r²SCAN+rVV10 single point with electric field gradients (18 atoms, 105 k-points): 10 s on 16 vCPUs (Intel Xeon).", "r²SCAN+rVV10 single point (18 atoms, 105 k-points): 16 s on 16 vCPUs (Intel Xeon).", "Together these used 6.9 vCPU-minutes."]}}